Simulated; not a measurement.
{"formula": "Ba2YMnO6", "space_group": "Fm-3m", "property": "magnetic ground state among collinear orders", "method": {"name": "r²SCAN+U (U = 1.7 eV on Mn)", "program": "dft", "known_error": "On oxides and halides with a U in our tests, it told rightly whether a magnet has a net moment or is an antiferromagnet in 158 of 184, missed measured ordered moments by 0.3 μB on average, and gave an order to 10 of 11 that really have none. Its competing phases and elements may have used any of our builds. Put on one zero, their energies agreed within 0.13 meV per atom in nine of ten, but about one magnetic run in fifty ended in another state."}, "notes": ["The moments are spins alone, and a site's is that within a sphere whose radius is about 0.4 of its atom's shortest bond."], "caution": "Some of these results are doubtful; see the notes after them.", "structure": {"cell": {"a": 8.267}, "sites": [["Ba", "8c", 0.25, 0.25, 0.25], ["Y", "4a", 0, 0, 0], ["Mn", "4b", 0.5, 0.5, 0.5], ["O", "24e", 0.2693, 0, 0]], "relaxed_in": "r²SCAN+U (U = 1.7 eV on Mn)", "starting_structure": "a calculated one from the Alexandria database"}, "values": {"magnetic_order": "ferromagnetic", "kind_of_order_is_decided_in_this_method": true, "net_moment_μB_per_formula_unit": 4.0, "magnetisation_T": 0.33, "site_moments_μB": {"Mn": 2.55, "O": 0.17}, "spin_polarisation_at_fermi_level_percent": -100, "whole_band_gap_of_the_insulating_spin_eV": 3.18, "list_of_orders": [{"order": "parallel spins", "energy_meV_per_magnetic_atom": 0}, {"order": "spins opposed in 1/4 of the Mn–Mn pairs at 5.85 Å", "energy_meV_per_magnetic_atom": 18.8}, {"order": "spins opposed in 2/3 of the Mn–Mn pairs at 5.85 Å", "energy_meV_per_magnetic_atom": 32}, {"order": "spins opposed in half of the Mn–Mn pairs at 5.85 Å", "energy_meV_per_magnetic_atom": 44}]}, "ground_state": {"method": "r²SCAN+U", "program": "dft", "energy_above_hull_meV_per_atom": 53}, "notes_on_the_results": {"notes": ["By their coarse meshes of k-points, the list's energies can be several meV off.", "The polarisation is averaged over about 0.1 eV, and is negative since it favours the minority spin.", "This is the lowest state found from 12 collinear starts. The list's distances and energies, per Mn, are from rougher runs with fewer k-points, on the structure relaxed from parallel spins. With the two compared states relaxed and with the full k-points, the best other state of short period (spins opposed in 2/3 of the pairs at 5.85 Å) lies 31 meV per Mn higher. An order that turns over less often, as with two layers up and two down, or unevenly, as with one spin in four, lies closer to parallel spins, at +20 meV per Mn with the full k-points, but isn't counted as the best other state. The list leaves out the state without moments, which lies at +2338.", "The Mn ions lie on a symmetry axis and, by a rough count from the net moment, may have their d level partly filled. Uniform strains that split it led to no clearly lower state, but no run started from a Jahn–Teller distortion that alternates from ion to ion. So r²SCAN+U could have missed a gap that needs such a distortion, or an order of the orbitals or charges.", "The electrons with a U may settle in several states, and this is the lowest that a search found in this cell.", "It is a half-metal, with its gap in the majority spin.", "The crystal comes out as a metal with its U, which suits insulators: a U favours moments, and an order of charges or orbitals that would open a gap can be missed."]}}